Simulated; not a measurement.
{"formula": "TlMnNpSe3", "space_group": "P2_1/m", "property": "magnetic ordering temperature, exchange couplings and magnons", "method": {"name": "r²SCAN linear response, with a classical Monte Carlo", "program": "The DFT code and UppASD 6.0.2", "known_error": "On insulators it came within a fifth of the measured ordering temperature for 10 of 16 in our first test, but within a quarter for only 3 of 11 in a second, where it gave 0.5 to 5 times the measured one."}, "notes": ["The spins are turned slightly, with all the electrons free to relax, and the energy is mapped on E = −Σ J e·e over pairs of unit vectors, so a positive J favours parallel spins.", "The response is on a k-mesh of 48 points, with 252 empty bands and a smearing of 0.05 eV.", "The Curie–Weiss temperature is much rougher than an ordering temperature, and can have the wrong sign where couplings compete.", "For Cr, Mn, Fe and Ni, r²SCAN's couplings are about 1.1 to 1.7 times too strong (judging by Alaei et al., arXiv:2504.15764). Classical spins order too low, which partly hides that in the temperature.", "The remaining notes are on the crystal's structure and ground state.", "A partly filled 5f shell has several states in r²SCAN, and a calculation can end in one that is up to 0.1 eV per atom above the lowest, with another gap and another ranking of the magnetic orders.", "The ground state's moments on neptunium are the spins alone, without the orbital moments that spin–orbit coupling brings. The real moments on neptunium, and their order, may be quite different, or they may vanish.", "r²SCAN puts the filled 5f levels of neptunium too high and the empty ones too low, so the real gap may be much wider than r²SCAN's.", "With spin–orbit coupling a gap in r²SCAN+rVV10 is usually too narrow, so it needn't be nearer the real one than the gap without.", "r²SCAN+rVV10 can choose the wrong magnetic order, or give one to a crystal that really has none."], "caution": "Some of these results are doubtful; see the notes after them.", "values": {"neel_temperature_K": null}, "structure": {"cell": {"a": 9.022, "b": 4.22, "c": 9.531, "beta": 104.17}, "sites": [["Tl", "2e", 0.1948, 0.25, 0.2197], ["Mn", "2e", 0.0778, 0.25, 0.6008], ["Np", "2e", 0.6689, 0.25, 0.1477], ["Se", "2e", 0.1101, 0.25, 0.868], ["Se", "2e", 0.5502, 0.25, 0.8358], ["Se", "2e", 0.7998, 0.25, 0.4715]], "relaxed_in": "r²SCAN+rVV10", "starting_structure": "a calculated one from the Alexandria database"}, "ground_state": {"method": "r²SCAN+rVV10", "program": "dft", "energy_above_hull_meV_per_atom": 33, "magnetic_order": "antiferromagnetic"}, "notes_on_the_results": {"notes": ["Because of the f moments of Np, none of the figures below is given as a value.", "In this calculation it is an insulator. Its spins are Mn 4.73 and Np 3.92 μB, with what they induce around them. Spin–orbit coupling is left out, and the functional describes the f moments of Np badly, so what follows may be far from the truth.", "The chief couplings in meV, each with the first atom's number of such neighbours and how their spins lie: Mn–Mn −97.8 (2 at 2.96 Å, opposed), −18.6 (2 at 4.22 Å, parallel), −0.7 (2 at 8.34 Å, opposed); Mn–Np −19.6 (2 at 3.57 Å, opposed); Np–Np +4.4 (2 at 4.18 Å, parallel), +3.5 (2 at 4.22 Å, parallel).", "All of one atom's couplings add up to: Mn +200, Np +56.6 meV. In such a sum each counts as positive where it favours this order. The model fades them out between 7 and 14 Å, and each sum is of the faded ones, though the chief couplings are given whole. In the model, parallel spins lie 141 meV per spin above this order, with the structure held.", "In the model this order is stable against every small turn, so no spiral, canting or other order lies lower.", "In a classical Monte Carlo (UppASD) it orders at 174 K, against 658 K in mean field. In one direction its order has next to no stiffness, since its layers or chains are hardly coupled or since couplings cancel, and a lone layer or chain of such spins never quite orders. So the Monte Carlo's figure is only an estimate: the temperature at which the order spreads across the finite sample that was simulated, or across one of its layers. Whether and where the real crystal orders would depend on its anisotropy and on quantum fluctuations, which are left out. The Curie–Weiss temperature is −681 K for these classical spins.", "Magnons, by UppASD's linear spin-wave theory without anisotropy: their band is 69 meV wide, and long waves travel at 12 km/s in the fastest direction and 2.3 in the slowest.", "With the same couplings, quantum spins that all had one S would have mean-field and Curie–Weiss temperatures (S + 1)/S times as large as these classical ones. But the model's moments differ in size, and if the real spins do too, no such factor holds.", "The remaining notes are on the crystal's structure and ground state.", "The ground state's band edges weren't searched for again with spin–orbit coupling, so its gap with that may be too wide."]}, "run_times": {"this_property": ["r²SCAN single point (24 atoms, 24 k-points, spin-polarised, light settings): 39 s on 16 vCPUs (AMD EPYC).", "r²SCAN single point with exchange couplings (24 atoms, 48 k-points, spin-polarised): 24 min on 32 vCPUs (Intel Xeon).", "UppASD, classical Heisenberg Monte Carlo temperature scan with the model's ground state and spin waves (8 spins and 488 couplings per cell, supercells of some thousands of spins): 18 s on 16 vCPUs (Intel Xeon).", "Together these used 13 vCPU-hours."]}}